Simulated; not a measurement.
{"formula": "C21H13BF2N2S", "space_group": "P-1", "property": "effective masses", "method": {"name": "r²SCAN+rVV10 without spin–orbit coupling or phonons, as the bare bands' conductivity masses, averaged over each edge's carriers at 300 K", "program": "The DFT code and BoltzTraP2 26.3.1"}, "notes": ["A carrier's mass is the harmonic mean over directions.", "The distance to the next band is the least at one k-point, among the states within 0.1 eV of the edge.", "A density-of-states mass gives the effective density of states at 300 K, and can lie under the conductivity mass where a band isn't parabolic.", "Values are capped at 50 mₑ. A heavier mass is only rough, and the interpolation's noise can make it far too light.", "Coordinates of k are in the reciprocal axes of the conventional cell."], "caution": "The crystal's structure or ground state is in some doubt; see the notes after the results.", "structure": {"cell": {"a": 7.876, "b": 10.522, "c": 11.002, "alpha": 109.66, "beta": 109.93, "gamma": 88.89}, "sites": [["C", "2i", 0.0312, 0.3014, 0.1009], ["C", "2i", 0.0324, 0.1942, 0.9858], ["C", "2i", 0.0438, 0.1528, 0.3959], ["C", "2i", 0.0649, 0.252, 0.5236], ["C", "2i", 0.0614, 0.75, 0.4127], ["C", "2i", 0.069, 0.6647, 0.2848], ["C", "2i", 0.0843, 0.0044, 0.2084], ["C", "2i", 0.0842, 0.0302, 0.7845], ["C", "2i", 0.1148, 0.9088, 0.0914], ["C", "2i", 0.1182, 0.6963, 0.8582], ["C", "2i", 0.1648, 0.1206, 0.3226], ["C", "2i", 0.2146, 0.3623, 0.5895], ["C", "2i", 0.2248, 0.7104, 0.2732], ["C", "2i", 0.2321, 0.4446, 0.5165], ["C", "2i", 0.2631, 0.7984, 0.9317], ["C", "2i", 0.2631, 0.9038, 0.0486], ["C", "2i", 0.3112, 0.821, 0.3941], ["C", "2i", 0.3318, 0.393, 0.7263], ["C", "2i", 0.3595, 0.5579, 0.5804], ["C", "2i", 0.4608, 0.5055, 0.7889], ["C", "2i", 0.4735, 0.5889, 0.7169], ["H", "2i", 0.0313, 0.418, 0.7901], ["H", "2i", 0.1224, 0.6148, 0.7677], ["H", "2i", 0.1433, 0.3813, 0.1583], ["H", "2i", 0.1412, 0.4213, 0.4107], ["H", "2i", 0.271, 0.6719, 0.1872], ["H", "2i", 0.2964, 0.175, 0.354], ["H", "2i", 0.322, 0.3273, 0.7817], ["H", "2i", 0.376, 0.7958, 0.8964], ["H", "2i", 0.3769, 0.9818, 0.1073], ["H", "2i", 0.3695, 0.6222, 0.5236], ["H", "2i", 0.4376, 0.8815, 0.4235], ["H", "2i", 0.4302, 0.3206, 0.2335], ["H", "2i", 0.4494, 0.4712, 0.1047], ["B", "2i", 0.2771, 0.9387, 0.6297], ["N", "2i", 0.1098, 0.9432, 0.6731], ["N", "2i", 0.213, 0.8457, 0.477], ["S", "2i", 0.2089, 0.1724, 0.9175], ["F", "2i", 0.3411, 0.069, 0.6493], ["F", "2i", 0.4158, 0.8819, 0.7077]], "relaxed_in": "r²SCAN+rVV10", "starting_structure": "a measured one from the Crystallography Open Database"}, "values": {"electron_mass_mₑ": 4.4, "electron_masses_by_direction_mₑ": {"at 12° from [10−1]": 2.7, "at 30° from [111]": 5.4, "at 8° from b": 8.5}, "electron_density_of_states_mass_mₑ": 3.6, "effective_density_of_conduction_states_at_300_K_per_cm3": 1.7e+20, "conduction_bottom_at": "zone-boundary point k = (0, 0.5, −0.5)", "distance_to_the_next_conduction_band_eV": 0.03, "hole_mass_mₑ": 11, "hole_masses_by_direction_mₑ": {"at 3° from c": 4.1, "at 21° from [1−10]": 49, "at 23° from [111]": "over 50"}, "hole_density_of_states_mass_mₑ": 12, "effective_density_of_valence_states_at_300_K_per_cm3": 1e+21, "valence_top_at": "zone-boundary point k = (0, 0.5, 0)", "distance_to_the_next_valence_band_eV": 0.0}, "ground_state": {"method": "r²SCAN+rVV10", "program": "dft", "energy_above_hull_meV_per_atom": 197, "magnetic_order": "none"}, "notes_on_the_results": {"notes": ["Holes, whose edge lies at the zone-boundary point k = (0, 0.5, 0): 4.10 mₑ at 3° from c, 48.9 at 21° from [1−10] and 140 at 23° from [111], with a harmonic mean of 11.0. Their density-of-states mass, with all bands and valleys, is 11.8 mₑ. At the edge's own wavevector, the next band lies 0.29 eV lower. Among the states within 0.1 eV of the edge, that vertical distance falls to zero.", "The remaining notes are on the crystal's structure and ground state.", "Its volume ends 6% smaller than in the measured structure from which it began. The calculation leaves out thermal and zero-point expansion.", "In our tests on crystals of molecules, so narrow a gap in r²SCAN+rVV10 was typically 25 to 40% narrower than HSE06's, which may itself be too narrow."], "on_the_method": {"known_error": "We have no test on crystals of molecules or on bands as narrow as its electrons' and holes', whose masses depend strongly on the functional, and whose real carriers often hop as small polarons."}}, "run_times": {"this_property": ["r²SCAN+rVV10 single point with band energies, 7 runs (80 atoms, 12 k-points): from 10 s (bands at 1 k-point) to 3.8 min (bands at 320 k-points) on 16 vCPUs (Intel Xeon), summing to 10 min.", "BoltzTraP2, band interpolation and Boltzmann transport (80 atoms, 5 bands, 642 irreducible k-points): 21 s on 4 vCPUs (AMD EPYC).", "Together these used 2.7 vCPU-hours."]}}